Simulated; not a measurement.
{"formula": "Zr2Pd4Cu3", "space_group": "C2/m", "property": "plasma frequency and Fermi velocity", "method": {"name": "r²SCAN", "program": "The DFT code and BoltzTraP2 26.3.1", "known_error": "In our tests on 28 metals, its plasma frequencies missed the measured ones by 13% in the median and were mostly too high, most of all in the magnets Fe and FeSn, at 1.7 and 2.6 times the measured."}, "notes": ["BoltzTraP2 interpolated the bands from 3588 irreducible k-points. The sums over the Fermi surface are at 300 K, without spin–orbit coupling. The plasma frequency is Drude's, unscreened. All electrons are taken to have one mean free path λ, which isn't calculated. Correlations that make electrons heavier are left out."], "structure": {"cell": {"a": 8.735, "b": 3.959, "c": 8.295, "beta": 108.37}, "sites": [["Zr", "4i", 0.3235, 0, 0.7705], ["Pd", "4i", 0.0169, 0, 0.3396], ["Pd", "4i", 0.3396, 0, 0.1109], ["Cu", "2a", 0, 0, 0], ["Cu", "4i", 0.3457, 0, 0.4485]], "relaxed_in": "r²SCAN", "starting_structure": "a calculated one from the Alexandria database"}, "values": {"plasma_frequency_eV": 3.53, "rms_fermi_velocity_1e5_m_per_s": 4.05, "resistivity_times_mean_free_path_1e-16_ohm_m2": 17.0, "lowest_plasma_frequency_eV": 2.98, "highest_plasma_frequency_eV": 4.03, "resistivity_times_mean_free_path_along_best_axis_1e-16_ohm_m2": 13.5, "resistivity_times_mean_free_path_along_worst_axis_1e-16_ohm_m2": 24.0}, "ground_state": {"method": "r²SCAN", "program": "dft", "energy_above_hull_meV_per_atom": 79, "magnetic_order": "none"}, "notes_on_the_results": {"notes": ["The plasma frequency is 4.03 eV along b, 3.51 along c and 2.98 normal to the bc plane, with a root mean square of 3.53. On their own k-mesh, these sums have 0.44 states per eV and atom at the Fermi level.", "The resistivity times λ is 13.5 × 10⁻¹⁶ Ω m² along b, 16.5 at 3° from c and 24.0 at 3° from the normal to the bc plane, with a harmonic mean of 17.0."]}, "run_times": {"this_property": ["r²SCAN single point with band energies, 11 runs (9 atoms, 320 k-points): from 9 s (bands at 164 k-points) to 26 s (bands at 897 k-points) on 16 vCPUs, summing to 3.4 min.", "BoltzTraP2, band interpolation and Boltzmann transport, 3 runs (9 atoms, 4 bands): from 5 s (432 irreducible k-points) to 20 s (1,214 irreducible k-points) on 4 vCPUs (Intel Xeon), summing to 31 s.", "BoltzTraP2, band interpolation and Boltzmann transport (9 atoms, 4 bands, 3,588 irreducible k-points): 34 s on 32 vCPUs (AMD EPYC).", "Together these used 75 vCPU-minutes."]}}